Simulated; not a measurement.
{"formula": "Zr2Ni2GaBi", "space_group": "I-42d", "property": "large polarons", "method": {"name": "r²SCAN, by Fröhlich's model and Feynman's solution of it, from the band masses, the Born charges and the vibrations at Γ", "program": "dft", "known_error": "In our tests on six simple semiconductors and halides, the electrons' coupling lay within 20% of the value that follows from measurements in five (listed by Devreese, arXiv:cond-mat/0004497) and was half of it in CuCl (whose measured phonon we took from memory), and holes, edges of d or f bands and compounds of Pb, Bi or Po weren't tested."}, "notes": ["Spin–orbit coupling is left out. Where an edge is made of the levels of Bi, other than s levels, it can change that carrier's mass severalfold, and the other values change with the mass.", "Masses are in electron masses, at the polar phonons' energy from each band edge, and α is the Fröhlich coupling. The model leaves out short-range forces, which can trap a carrier whatever its α.", "Here k is in the reciprocal vectors of the cell that is given.", "The remaining notes are on the crystal's structure and ground state.", "In an intermetallic compound, boride, carbide or silicide of a transition metal, the gap in r²SCAN can be too wide as well as too narrow."], "caution": "Some of these results are doubtful; see the notes after them.", "values": {"electron_frohlich_coupling": null, "electron_polaron_binding_meV": null, "electron_polaron_mass_m_e": null, "hole_frohlich_coupling": 0.254, "hole_polaron_binding_meV": 7.7, "hole_polaron_mass_m_e": 1.2, "mean_longitudinal_polar_phonon_meV": 30}, "structure": {"cell": {"a": 6.074, "c": 12.105}, "sites": [["Zr", "8c", 0, 0, 0.2413], ["Ni", "8d", 0.2399, 0.25, 0.125], ["Ga", "4a", 0, 0, 0], ["Bi", "4b", 0, 0, 0.5]], "relaxed_in": "r²SCAN", "starting_structure": "a calculated one from the Open Quantum Materials Database"}, "ground_state": {"method": "r²SCAN", "program": "dft", "energy_above_hull_meV_per_atom": 0, "magnetic_order": "none"}, "notes_on_the_results": {"notes": ["ε∞ is 20.48 and ε₀ is 26.1, and 1/ε∞ − 1/ε₀, as a mean over directions, is 0.0105. The longitudinal polar modes that screen most lie between 26 and 32 meV.", "Electrons, at Γ: the conductivity mass is 0.65, and α uses ⟨√m⟩² = 0.73. Summed over the polar modes, α is 0.19, and with a mean phonon of 30 meV the length √(ħ/2mω) is 13.2 Å. The polaron is bound by 5.8 meV, and its mass is 0.67. With the band's anisotropy, the coupling is taken to add to the polaron's mass as α = 0.22 would in a round band. By direction and band, the masses run from about 0.47 to 2.3 or more, so one mass stands for them only roughly. None of these numbers for the electrons counts as a value, since in r²SCAN another valley at a point near k = (0.08, 0, 1), or a flat stretch of the band, lies within 0.05 eV of their edge, and the model leaves that out.", "Holes, at Γ: the conductivity mass is 1.2, and α uses ⟨√m⟩² = 1.3, over 3 bands. Summed over the polar modes, α is 0.25, and with a mean phonon of 30 meV the length √(ħ/2mω) is 10.0 Å. The polaron is bound by 7.7 meV, and its mass is 1.2. By direction and band, the masses run from about 0.26 to 5.2 or more, so one mass stands for them only roughly.", "With so narrow a calculated gap, ε∞ and a light band's mass can be far off, and the polarons' values with them."]}, "run_times": {"this_property": ["r²SCAN DFPT Γ-point phonons, permittivity and Born charges with their ground state (12 atoms, 200 k-points, further k-points of its own for the field's response): 1.7 min on 16 vCPUs (AMD EPYC).", "r²SCAN single point with band energies, 4 runs (12 atoms, 5×5×5 k-mesh): from 13 s (bands at 10 k-points) to 26 s (bands at 49 k-points) on 4 vCPUs (AMD EPYC), summing to 70 s.", "Together these used 31 vCPU-minutes."]}}